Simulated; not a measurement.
{"formula": "Cr2SeS2", "space_group": "Immm", "property": "orbital make-up of the electronic states", "method": {"name": "r²SCAN, with Löwdin's projections of the states", "program": "our DFT code", "known_error": "In our tests on 61 crystals, our DFT code and VASP agreed within 0.05 eV on a centre and 1 point on a share nine times in ten, but another choice of orbitals often changes a share by 10 to 60% of itself, and typically moves a centre by 0.1 eV, or by 0.3 for an early metal's d and 0.7 for a metal's p."}, "notes": ["Our DFT code projects the states on free atoms' orbitals, made orthogonal by Löwdin's method, and our own script averages over energy, so counts and shares are approximate.", "A shell's centre is the mean energy of the middle 80% of its filled states, over all its element's atoms, and its marks are the means around their 10% and 90% points. Its count includes its share of the bonds, so a formally empty shell has one too.", "Energies are from the valence-band top, and states are counted down to −17 eV. A shell may have gaps between its marks, so its centre is a mean and needn't be a level. Weight in a distant band can pull a mark far out, and the centre too.", "The shares of the highest filled and the lowest empty state are means over any states that are degenerate with them. Those within 0.3 eV can differ, since a flatter band nearby can outweigh that state.", "The rest of the states lies in shells that aren't named, such as most elements' outer s, or in no orbital, as between the atoms. Most metals' empty p shells aren't projected on, so their neighbours' counts and shares take in part of that weight.", "These states are calculated without spin–orbit coupling, which would split Se 4p.", "The remaining notes are on the crystal's structure and ground state.", "r²SCAN can choose the wrong magnetic order, or give one to a crystal that really has none."], "caution": "The crystal's structure or ground state is in some doubt; see the notes after the results.", "structure": {"cell": {"a": 3.529, "b": 4.752, "c": 11.324}, "sites": [["Cr", "4i", 0, 0, 0.1602], ["Se", "2b", 0, 0.5, 0.5], ["S", "4j", 0.5, 0, 0.3021]], "relaxed_in": "r²SCAN", "starting_structure": "a calculated one from the Alexandria database"}, "values": {"filled_shells": {"Cr 3d": {"electrons_per_atom": 4.7, "centre_eV": -2.51, "lower_mark_eV": -5.5, "upper_mark_eV": -0.9}, "Se 4p": {"electrons_per_atom": 4.8, "centre_eV": -2.55, "lower_mark_eV": -4.9, "upper_mark_eV": -0.5}, "S 3p": {"electrons_per_atom": 4.6, "centre_eV": -3.54, "lower_mark_eV": -5.6, "upper_mark_eV": -1.4}}, "shares_within_0.3_eV_of_the_valence_band_top_percent": {"Se 4p": 41, "Cr 3d": 33, "S 3p": 23, "the rest": 2}, "shares_within_0.3_eV_of_the_conduction_band_bottom_percent": {"Cr 3d": 72, "S 3p": 12, "Se 4p": 3, "the rest": 13}, "shares_of_the_highest_filled_state_percent": {"Se 4p": 37, "Cr 3d": 33, "S 3p": 29, "the rest": 1}, "shares_of_the_lowest_empty_state_percent": {"Cr 3d": 76, "S 3p": 8, "Se 4p": 3, "the rest": 13}}, "ground_state": {"method": "r²SCAN", "program": "our DFT code", "energy_above_hull_meV_per_atom": 91, "magnetic_order": "antiferromagnetic"}, "notes_on_the_results": {"notes": ["The remaining notes are on the crystal's structure and ground state.", "Without a U, the gap in r²SCAN of a compound with moments on an open d shell can be several times too narrow."]}, "run_times": {"this_property": ["Our DFT code, r²SCAN single point with density of states (10 atoms, 144 k-points, 960-point k-mesh for the density of states, spin-polarised): 33 s on 16 vCPUs (AMD EPYC)."]}}